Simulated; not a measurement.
{"formula": "Sc5In2Sb", "space_group": "I4/mcm", "property": "relaxed structure and formation energy", "method": {"name": "r²SCAN", "program": "dft", "known_error": "On alloys and other crystals with few anions or none in our tests, it missed measured formation enthalpies by 0.05 eV per atom and volumes by 1.5% on average. Its competing phases and elements may have used any of our builds. Put on one zero, their energies agreed within 0.13 meV per atom in nine of ten, but about one magnetic run in fifty ended in another state."}, "notes": ["A learned potential took the relaxation's first steps, and DFT finished it. No distortion of lower symmetry was looked for, except any that an order of spins or orbitals brings, so the crystal may be unstable against one.", "The values with spin–orbit coupling rest on a further run, with no atom moved and the spins started along c. All the others leave it out.", "The hull is built from a list of measured and predicted phases of these elements, in the same method. Most of those were relaxed by a learned potential and then loosely by DFT, which in a few left the potential's cell as it was.", "In our tests the cohesive energies of 22 transition metals missed by 0.4 eV per atom on average, and a compound carries its elements' errors in proportion.", "The states at the Fermi level are averaged over about 0.1 eV.", "A label such as Sc1 counts that element's sites, in the structure's order.", "Our list of phases has no other structure of this formula, so none was compared."], "caution": "Some of these results are doubtful; see the notes after them.", "values": {"formation_energy_eV_per_atom": -0.59, "energy_above_hull_meV_per_atom": 66, "cohesive_energy_eV_per_atom": 4.02, "band_gap_eV": 0.0, "states_at_fermi_level_per_eV_per_atom": 0.73, "unenhanced_sommerfeld_coefficient_mJ_per_K2_per_mol_of_atoms": 1.71, "density_g_per_cm3": 5.11, "volume_Å3_per_atom": 23.41, "magnetic_order": "ferromagnetic", "kind_of_order_is_decided_in_this_method": true, "net_moment_μB_per_formula_unit": 2.32, "formation_energy_with_spin_orbit_eV_per_atom": -0.592, "band_gap_with_spin_orbit_eV": 0.0, "states_at_fermi_level_with_spin_orbit_per_eV_per_atom": 0.73, "dimensions_of_bonding": 3, "is_polar": false, "nearest_neighbours_Å": {"Sc–In": 2.96, "Sc–Sb": 3.14}, "neighbours": {"Sc1": "4 In at 2.98 Å, 2 Sb at 3.17 Å and 8 Sc at 3.50 Å", "Sc2": "3 In (1 at 2.96 and 2 at 3.00 Å), 2 Sb at 3.14 Å and 6 Sc at 3.14 to 3.50 Å", "In": "8 Sc (2 at 2.96, 2 at 2.98 and 4 at 3.00 Å) and 1 In at 2.99 Å", "Sb": "10 Sc (8 at 3.14 and 2 at 3.17 Å)"}, "lowest_mixture_of_other_formulas": [{"formula": "Sc10In3Sb3", "space_group": "P-62m", "share_of_atoms": 0.667, "formation_energy_eV_per_atom": -0.736, "structure_is_by_analogy": true}, {"formula": "Sc2In", "space_group": "P6_3/mmc", "share_of_atoms": 0.25, "formation_energy_eV_per_atom": -0.477, "structure_is_from": "the Materials Project"}, {"formula": "ScIn", "space_group": "P4/mmm", "share_of_atoms": 0.083, "formation_energy_eV_per_atom": -0.556, "structure_is_from": "the Materials Project"}], "energy_above_that_mixture_meV_per_atom": 66}, "structure": {"cell": {"a": 7.685, "c": 12.688}, "sites": [["Sc", "4c", 0, 0, 0], ["Sc", "16l", 0.1583, 0.6583, 0.1544], ["In", "8h", 0.3626, 0.8626, 0], ["Sb", "4a", 0, 0, 0.25]], "relaxed_in": "r²SCAN", "before_relaxation": {"source": "a guess, made by putting other elements into a known structure and scaling its cell", "space_group": "I4/mcm", "cell": {"a": 7.583, "c": 12.884}, "sites": [["Sc", "4c", 0, 0, 0], ["Sc", "16l", 0.1575, 0.6575, 0.1453], ["In", "8h", 0.3622, 0.8622, 0], ["Sb", "4a", 0, 0, 0.25]]}}, "notes_on_the_results": {"notes": ["The formation energy is relative to hcp Sc (ferromagnetic in r²SCAN, unlike the real metal; the moments lower that metal by about 40 meV per Sc atom), tetragonal In and rhombohedral Sb.", "DFT often gives a metal weak moments that the real one lacks, so this one's may not be real."]}, "run_times": {"relaxation_and_ground_state": ["The learned potential PET-MAD, first guess at the structure, which DFT may not use (16 atoms): 11 s on 4 vCPUs (Intel Xeon).", "r²SCAN single point, 2 runs (16 atoms): 10 s (5×5×5 k-mesh, light settings) and 19 s (3×3×3 k-mesh, spin-polarised) on 4 vCPUs.", "r²SCAN single point, 16 runs (spin-polarised): from 8 s to 52 s (both of those: 16 atoms, 5×5×5 k-mesh, light settings) on 16 vCPUs, summing to 7.3 min.", "r²SCAN relaxation, 4 runs (16 atoms, spin-polarised): from 24 s (5×5×5 k-mesh, 6 steps) to 1.9 min (245 k-points, 3 steps) on 16 vCPUs, summing to 3.8 min.", "r²SCAN single point, 3 runs (16 atoms, 5×5×5 k-mesh, spin-polarised, light settings): 41 s to 1.9 min each on 16 vCPUs, summing to 3.5 min.", "r²SCAN single point with band energies (16 atoms, 245 k-points, bands at 70 k-points, spin-polarised): 35 s on 16 vCPUs (Intel Xeon).", "r²SCAN single point with density of states (16 atoms, 75 k-points, 600-point k-mesh for the density of states, spin-polarised): 20 s on 16 vCPUs (AMD EPYC).", "r²SCAN+SOC single point with density of states (16 atoms, 75 k-points, 600-point k-mesh for the density of states): 63 s on 16 vCPUs (AMD EPYC).", "Together these used 4.4 vCPU-hours."]}}